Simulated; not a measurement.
{"formula": "Ni2MnSe4", "space_group": "C2/m", "property": "electric field gradients and quadrupole couplings", "method": {"name": "r²SCAN", "program": "our DFT code", "known_error": "In our tests on 74 crystals, none a known magnet or with a U, 83 quadrupole couplings lay typically 10% from the measured ones, but small ones can be far off, and in four salts with nearly degenerate d orbitals Fe's Mössbauer splittings were mostly 1.6 to 3 times too large."}, "notes": ["The gradients are for atoms at rest. Vzz is the tensor's principal value of largest size. A coupling is the size of eQVzz/h, for the isotope's tabulated quadrupole moment Q (Stone, IAEA, INDC(NDS)-0833, 2021). A site's number counts its element's sites in the structure's order.", "The gradient at Ni is less sure than the known error says. In our repeats of gradients over 0.3 × 10²¹ V/m² that passed our other checks, our DFT code's and VASP's sizes differed by over a quarter at 17 of 48 sites of Ni and 12 of 44 of Ir, against 4% of all others.", "The gradients are those of the magnetic state, whose order, uneven filling of the orbitals or slight distortion can give a site a gradient or an asymmetry that the structure's symmetry forbids. Where it makes a site's atoms differ, the largest is given. An NQR line leaves out the hyperfine field of that order, which would split it.", "The remaining notes are on the crystal's structure and ground state.", "Without a U, r²SCAN can turn an insulating sulfide or selenide with moments into a metal, as r²SCAN did GaV₄S₈ in our tests, though most such metals had no gap in HSE06 either.", "r²SCAN can give a metal moments that are too large, or that the real one lacks, and can choose the wrong order."], "caution": "Some of these results are doubtful; see the notes after them.", "structure": {"cell": {"a": 12.872, "b": 3.608, "c": 6.269, "beta": 118.52}, "sites": [["Ni", "4i", 0.258, 0, 0.2767], ["Mn", "2a", 0, 0, 0], ["Se", "4i", 0.129, 0, 0.462], ["Se", "4i", 0.3624, 0, 0.0269]], "relaxed_in": "r²SCAN", "starting_structure": "a calculated one from the Alexandria database"}, "values": {"sites": {"Ni": {"Vzz_1e21_V_per_m2": -1.34, "asymmetry": 0.28, "isotope": "61Ni", "quadrupole_coupling_size_MHz": 5.23, "highest_NQR_line_MHz": 2.65}, "Mn": {"Vzz_1e21_V_per_m2": -1.27, "asymmetry": 0.22, "Vzz_axis": "at 78° to its shortest bond (to Se)", "isotope": "55Mn", "quadrupole_coupling_size_MHz": 10.1, "highest_NQR_line_MHz": 3.01}, "Se1": {"Vzz_1e21_V_per_m2": -0.93, "asymmetry": 0.59}, "Se2": {"Vzz_1e21_V_per_m2": -3.24, "asymmetry": 0.33}}}, "ground_state": {"method": "r²SCAN", "program": "our DFT code", "energy_above_hull_meV_per_atom": 57, "magnetic_order": "antiferromagnetic", "kind_of_order_is_decided_in_this_method": false}, "notes_on_the_results": {"notes": ["By Löwdin's projections, Mn's d orbitals hold 5.48 electrons, and dxy + dx²−y² − (dxz + dyz)/2 − dz² is −0.06, with z along the axis of Vzz. These counts move charge from anions to cations, so they compare only between sites with like neighbours, and to about 0.03 electron. A positive imbalance makes Vzz more positive, but uneven p orbitals, which aren't counted, often outweigh it.", "At Ni, Se1 and Se2, a coarser mesh of k-points may change the gradient by up to a quarter, or by 0.04 × 10²¹ V/m² where it is small.", "The remaining notes are on the crystal's structure and ground state.", "The magnetic order is undecided, since the lowest states are too close to rank with confidence."]}, "run_times": {"this_property": ["Our DFT code, r²SCAN single point with electric field gradients, 2 runs (14 atoms, spin-polarised): 49 s (384 k-points) and 2.4 min (756 k-points) on 16 vCPUs (AMD EPYC).", "Our DFT code, r²SCAN single point (14 atoms, 384 k-points, spin-polarised): 60 s on 16 vCPUs (AMD EPYC).", "Together these used 67 vCPU-minutes."]}}